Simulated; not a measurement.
{"formula": "Mg3Au", "space_group": "P-3c1", "property": "electric field gradients and quadrupole couplings", "method": {"name": "r²SCAN", "program": "dft", "known_error": "These runs use's own PAW data, which differ from the ground state's."}, "notes": ["The gradients are for atoms at rest. Vzz is the tensor's principal value of largest size. A coupling is the size of eQVzz/h, for the isotope's tabulated quadrupole moment Q (Stone, IAEA, INDC(NDS)-0833, 2021). A site's number counts its element's sites in the structure's order.", "Spin–orbit coupling is left out, which can move the gradients at and beside Au. In our tests it moved some heavy elements' by next to nothing, and Bi's in Bi₂Se₃ by over half."], "caution": "Some of these results are doubtful; see the notes after them.", "structure": {"cell": {"a": 8.058, "c": 8.49}, "sites": [["Mg", "2a", 0, 0, 0.25], ["Mg", "4d", "1/3", "2/3", 0.1848], ["Mg", "12g", 0.0536, 0.3662, 0.4216], ["Au", "6f", 0.661, 0, 0.25]], "relaxed_in": "r²SCAN", "starting_structure": "a measured one from the Crystallography Open Database"}, "values": {"sites": {"Mg1": {"Vzz_1e21_V_per_m2": 3.02, "asymmetry": 0.0, "isotope": "25Mg", "quadrupole_coupling_size_MHz": 14.5, "highest_NQR_line_MHz": 4.36}, "Mg2": {"Vzz_1e21_V_per_m2": 2.35, "asymmetry": 0.0, "isotope": "25Mg", "quadrupole_coupling_size_MHz": 11.3, "highest_NQR_line_MHz": 3.39}, "Mg3": {"Vzz_1e21_V_per_m2": 1.45, "asymmetry": 0.92, "isotope": "25Mg", "quadrupole_coupling_size_MHz": 6.99, "highest_NQR_line_MHz": 1.87}, "Au": {"Vzz_1e21_V_per_m2": -6.9, "asymmetry": 0.5, "Vzz_axis": "at 88° to its shortest bond (to Mg)", "isotope": "197Au", "quadrupole_coupling_size_MHz": 91.3, "highest_NQR_line_MHz": 47.5}}}, "ground_state": {"method": "r²SCAN", "program": "dft", "energy_above_hull_meV_per_atom": 0, "magnetic_order": "none"}, "notes_on_the_results": {"notes": ["At Au, a coarser mesh of k-points changes the gradient by 15%.", "By Löwdin's projections in the DFT code, Au's d orbitals hold 9.81 electrons, and dxy + dx²−y² − (dxz + dyz)/2 − dz² is 0.00, with z along the axis of Vzz. These counts move charge from anions to cations, so they compare only between sites with like neighbours, and to about 0.03 electron. A positive imbalance makes Vzz more positive, but uneven p orbitals, which aren't counted, often outweigh it.", "The gradient at Au is less sure than the known error says. Those of linear gold(I) were 11 to 38% too small, and those of square-planar gold(III) up to 1.9 mm/s off, most of all where the measured one is near zero.", "At Mg1, Mg2 and Mg3, a coarser mesh of k-points may change the gradient by up to a quarter, or by 0.04 × 10²¹ V/m² where it is small.", "Where the asymmetry is near 1, Vzz's sign and axis say little."]}, "run_times": {"this_property": ["r²SCAN single point with electric field gradients (24 atoms, 486 k-points): 3.0 min on 4 vCPUs (Intel Xeon).", "r²SCAN single point with electric field gradients on a coarser k-mesh as a check (24 atoms, 180 k-points): 54 s on 4 vCPUs (Intel Xeon).", "r²SCAN single point (24 atoms, 180 k-points): 18 s on 16 vCPUs (AMD EPYC).", "Together these used 20 vCPU-minutes."]}}